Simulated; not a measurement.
{"formula": "Ba3AgUS6", "space_group": "R-3c", "property": "effective masses", "method": {"name": "r²SCAN+rVV10 without spin–orbit coupling or phonons, as the bare bands' conductivity masses, averaged over each edge's carriers at 300 K", "program": "The DFT code and BoltzTraP2 26.3.1"}, "notes": ["A carrier's mass is the harmonic mean over directions.", "The distance to the next band is the least at one k-point, among the states within 0.1 eV of the edge.", "The masses are averaged over magnetic domains.", "The moments are held in their order, which a real crystal may have lost at 300 K. Another order, even of nearly the same energy, can halve or double a heavy mass.", "Values are capped at 50 mₑ. A heavier mass is only rough, and the interpolation's noise can make it far too light.", "In reality an actinide's 5f bands are much changed by spin–orbit coupling and by correlation, which are left out, so the figures for any edge that is made of them are only a rough guide.", "The remaining notes are on the crystal's structure and ground state.", "A partly filled 5f shell has several states in r²SCAN, and a calculation can end in one that is up to 0.1 eV per atom above the lowest, with another gap and another ranking of the magnetic orders.", "The ground state's moments on uranium are the spins alone, without the orbital moments that spin–orbit coupling brings. The real moments on uranium, and their order, may be quite different, or they may vanish.", "r²SCAN puts the filled 5f levels of uranium too high and the empty ones too low, so the real gap may be much wider than r²SCAN's.", "With spin–orbit coupling a gap in r²SCAN+rVV10 is usually too narrow, so it needn't be nearer the real one than the gap without.", "r²SCAN+rVV10 can choose the wrong magnetic order, or give one to a crystal that really has none."], "caution": "Some of these results are doubtful; see the notes after them.", "values": {"electron_mass_mₑ": 2.8, "electron_masses_by_direction_mₑ": {"in the ab plane": 2.9, "along c": 2.6}, "electron_density_of_states_mass_mₑ": 3.1, "effective_density_of_conduction_states_at_300_K_per_cm3": 1.4e+20, "distance_to_the_next_conduction_band_of_its_spin_eV": 0.04, "hole_mass_mₑ": "over 50", "hole_masses_by_direction_mₑ": {"in the ab plane": "over 50", "along c": "over 50"}, "hole_density_of_states_mass_mₑ": 21, "effective_density_of_valence_states_at_300_K_per_cm3": 2.4e+21, "distance_to_the_next_valence_band_of_its_spin_eV": 0.0}, "structure": {"cell": {"a": 12.209, "c": 13.889}, "sites": [["Ag", "6a", 0, 0, 0.25], ["Ba", "18e", 0.374, 0, 0.25], ["U", "6b", 0, 0, 0], ["S", "36f", 0.0263, 0.1848, 0.3895]], "relaxed_in": "r²SCAN+rVV10", "starting_structure": "a calculated one from the Materials Project"}, "ground_state": {"method": "r²SCAN+rVV10", "program": "dft", "energy_above_hull_meV_per_atom": 0, "magnetic_order": "antiferromagnetic"}, "notes_on_the_results": {"notes": ["Holes: 1100 mₑ in the ab plane and 530 along c, with a harmonic mean of 810. Their density-of-states mass, with all bands and valleys, is 21.0 mₑ. At the edge's own wavevector, the next band of its spin lies 0.02 eV lower. Among the states within 0.1 eV of the edge, that vertical distance falls to zero.", "The magnetic cell is twice as large as the crystal's primitive cell. That folds the bands, so the next band can be the same one, brought from another wavevector.", "The remaining notes are on the crystal's structure and ground state.", "The ground state's band edges weren't searched for again with spin–orbit coupling, so its gap with that may be too wide."], "on_the_method": {"known_error": "We have no test on magnets or on bands as narrow as its holes', whose masses depend strongly on the functional, and whose real carriers often hop as small polarons."}}, "run_times": {"this_property": ["r²SCAN+rVV10 single point with band energies, 8 runs (44 atoms, 40 k-points, spin-polarised): from 3.3 min (bands at 20 k-points) to 15 min (bands at 160 k-points) on 16 vCPUs, summing to 69 min.", "BoltzTraP2, band interpolation and Boltzmann transport (44 atoms, 40 bands, 392 irreducible k-points): 7 s on 4 vCPUs (AMD EPYC).", "Together these used 18 vCPU-hours."]}}